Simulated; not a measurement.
{"formula": "CsCdAlCl6", "space_group": "P312", "property": "spin–orbit splittings at the band edges", "method": {"name": "r²SCAN with spin–orbit coupling", "program": "dft", "known_error": "In our tests on 11 semiconductors with no atom heavier than tellurium, r²SCAN's split-off energies were typically 5% under the measured ones (in Carrier and Wei, arXiv:cond-mat/0403409), while its gaps are usually too narrow, and its spin splittings have had only one test against measurement (Sakano et al., arXiv:1205.3005)."}, "notes": ["The bands, and so the gap, were made self-consistent with spin–orbit coupling, with no atom moved.", "Coordinates of k are in the reciprocal axes of the conventional cell.", "The remaining notes are on the crystal's structure and ground state.", "The gap of a halide in r²SCAN+rVV10 is typically 25 to 35% too narrow, by our tests."], "values": {"r²SCAN_gap_without_the_coupling_eV": 5.02, "r²SCAN_gap_with_the_coupling_eV": 5.01, "valence_top_at": "near k = (0, 0, 0.08)", "conduction_bottom_at": "Γ", "valence_spin_splitting_meV": 6, "valence_spin_splitting_coefficient_α_eV_Å": "under 0.05", "conduction_spin_splitting_meV": 0, "conduction_spin_splitting_coefficient_α_eV_Å": "under 0.05"}, "structure": {"cell": {"a": 6.459, "c": 7.688}, "sites": [["Cs", "1a", 0, 0, 0], ["Cd", "1d", "1/3", "2/3", 0.5], ["Al", "1f", "2/3", "1/3", 0.5], ["Cl", "6l", 0.3817, 0.0331, 0.6788]], "relaxed_in": "r²SCAN+rVV10", "starting_structure": "a calculated one from the Alexandria database"}, "ground_state": {"method": "r²SCAN+rVV10", "program": "dft", "energy_above_hull_meV_per_atom": 79, "magnetic_order": "none"}, "notes_on_the_results": {"notes": ["Without the coupling, neither edge is a threefold level that lies clear of the other bands, so no split-off energy is given.", "Spins at the valence edge: the band's two branches lie 6.4 meV apart. The edge lies 0.068 Å⁻¹ from Γ, where time reversal makes them meet, and 1.4 meV higher than the band there. Near Γ they have no splitting that is linear in k, or one with a coefficient under 0.05 eV Å. The fit gives about 0.049, which is too small to be resolved here.", "Spins at the conduction edge: the band's two branches lie within 1 meV of each other. Near Γ they have no splitting that is linear in k, or one with a coefficient under 0.05 eV Å."]}, "run_times": {"this_property": ["r²SCAN single point, 2 runs (9 atoms): 7 s (48 k-points) and 14 s (180 k-points) on 4 vCPUs (Intel Xeon).", "r²SCAN single point with band energies, 2 runs (9 atoms, 48 k-points): 10 s (bands at 14 k-points) and 16 s (bands at 34 k-points) on 4 vCPUs (Intel Xeon).", "r²SCAN+SOC single point with band energies (9 atoms, 48 k-points, with a search for the band edges over many further k-points): 34 s on 16 vCPUs (Intel Xeon).", "Together these used 12 vCPU-minutes."]}}